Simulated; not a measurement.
{"material": "amorphous SiO₂/largely crystalline HfO₂ with an oxide layer of 50% La and 50% Tm", "family": "dipole layers between amorphous silica and largely crystalline hafnia", "design": {"dopant": "La", "codopant": "Tm", "share": 50}, "added_cations_1e14_per_cm2": {"La": 3.63, "Tm": 3.63}, "method": "Learned potentials made this structure. NEP89 quenched the two films, and PET-MAD relaxed them, and then, with every mass set to 25 u, melted the middle of the stack at 5000 K, held it at 3200 K for 4.5 ps, cooled it to 1400 K in 9 ps and then to 100 K, and relaxed it. r²SCAN in our DFT code at 500 eV (PAW, Γ point, dipole correction) then relaxed it for up to 12 steps, towards 0.12 eV/Å. Atoms tagged 0 stayed where the potentials put them, and those tagged 2 moved as one body. The undoped stacks' and crystalline oxides' values were calculated beforehand in our DFT code, with the same PAW files. A threshold shift is the vacuum step of a blank, which is the same stack with a layer of HfO₂, less this stack's. The learned potential is poor for open 4f shells, so it melted Lu in place of Tm, and only the DFT relaxation tells the two apart. There Tm is trivalent, with its 4f electrons held in the core, so their levels are left out of the gap.", "check_against_measurements": "This method missed its check: for six elements, differences between mean shifts were 0.32 V off, where 0.25 was allowed and predicting no change gives 0.44. That supports a large change's direction, and not its size. The other quantities are unchecked. No measured shift was compared for Tm.", "limits": "There is no silicon channel, gate metal or fixed charge, and the layer was put at the interface by hand. The potentials have no explicit long-range electrostatics. PET-MAD's energies favour large dipoles more than r²SCAN's do, so it probably exaggerates differences between layers. The slab's free faces can set its gap. The melt's height is fixed by an assumed volume for each oxide, which the added thickness mostly repeats.", "note": "This is one small glass. Its step scatters from glass to glass by 0.6 to 1.2 V, depending on the layer, so only the mean of many is a prediction. A state's shares are as our DFT code divides it among the atoms, and another division would give other shares.", "caution": "Some of these results are doubtful; see the notes after them.", "zero_of_the_shifts": "The blank only adds HfO₂ to HfO₂, which should shift nothing, yet its vacuum step lies 0.26 ± 0.05 V from that of the stack with no layer, for an unknown cause. So the zero of these shifts is unsure by about that much, and those from the blank were mostly more negative than the measured ones.", "threshold_shift_of_all_cells_V": {"mean": -0.441, "standard_error": 0.075, "cells": 128, "mean_from_the_stack_with_no_layer": -0.177}, "r2SCAN": {"vacuum_step_hafnia_less_silica_eV": -1.659, "slab_gap_eV": 4.095, "highest_filled_state_shares": {"Si": 0.02, "O": 0.95, "Hf": 0.01, "Tm": 0.0, "La": 0.02}, "lowest_empty_state_shares": {"Si": 0.0, "O": 0.4, "Hf": 0.59, "Tm": 0.0, "La": 0.0}, "threshold_shift_V": 0.133, "largest_force_left_eV_per_angstrom": 0.058, "dopants": {"La": {"effective_coordination_number": 5.31, "oxygen_bond_angstrom": 2.43, "share_of_its_oxygens_on_Si": 0.59, "share_of_its_oxygens_on_Hf": 0.35}, "Tm": {"effective_coordination_number": 5.24, "oxygen_bond_angstrom": 2.196, "share_of_its_oxygens_on_Si": 0.25, "share_of_its_oxygens_on_Hf": 0.65}}, "Si_O_Si_bridges": 43, "oxygens_on_one_Si": 10, "O_O_bonds": 0}, "structure_from_the_learned_potentials": {"cell_angstrom": [10.5, 10.5, 30.0], "elements": "Si Si O O Si O Si O Si Si O O O O O O Si O O Si O O Si O O O O O Si O O O O Si O O Si Si O O Si O Si Si O O Si Si O O O O O O Si O O O O O O O Si O O Si O Si Si O O Si O O O Hf Hf O Hf Hf O Hf Hf O O O O O O Hf O O O O O O O O O Hf Hf O O O Hf Hf O O O Hf O O O O Hf O Hf O O Hf Hf O Hf Hf Hf Hf O O O O O Hf O Hf O O O O O Hf O O O Hf O O O Tm La La Tm O O La O O O O Tm O Tm La O O", "tags": "10101111000111100010000110110000000110011110001110101001110001100001000111221222111212212211122122212112111212222121112212112121112222112121112211111111111111111111", "positions_angstrom": [[0.694, 4.079, 12.117], [3.743, 7.962, 6.518], [8.402, 9.734, 14.664], [6.683, 7.696, 8.413], [9.639, 6.526, 12.13], [10.202, 9.517, 10.846], [6.065, 8.469, 11.543], [2.689, 5.606, 9.538], [7.82, 4.75, 7.571], [2.595, 2.684, 7.847], [5.491, 1.182, 6.684], [2.264, 9.907, 11.669], [6.079, 7.326, 18.908], [4.65, 8.885, 12.263], [6.352, 9.665, 10.453], [7.615, 5.301, 9.089], [2.109, 6.927, 8.827], [10.08, 1.79, 8.684], [6.117, 7.01, 10.782], [6.416, 6.373, 9.297], [4.412, 10.348, 8.646], [3.906, 3.559, 8.166], [4.159, 0.345, 7.11], [7.193, 8.464, 12.709], [3.534, 5.742, 13.021], [9.396, 4.462, 7.407], [4.802, 3.386, 13.24], [4.47, 0.762, 11.17], [6.806, 7.455, 6.801], [1.114, 6.364, 7.695], [6.284, 1.548, 9.181], [2.072, 2.208, 9.283], [2.573, 7.153, 5.666], [4.028, 4.717, 9.287], [5.128, 5.672, 8.634], [0.25, 3.745, 10.567], [10.236, 8.222, 9.888], [6.64, 1.864, 7.615], [7.368, 5.939, 6.545], [2.248, 3.578, 12.372], [0.727, 10.391, 11.791], [1.316, 7.877, 9.823], [8.315, 8.329, 13.896], [9.496, 8.738, 6.873], [3.752, 9.564, 6.218], [1.523, 3.654, 7.174], [3.739, 10.274, 12.296], [0.567, 2.299, 9.864], [4.353, 4.218, 10.805], [0.493, 5.216, 5.478], [7.952, 7.124, 14.972], [6.892, 3.44, 7.338], [0.59, 5.724, 12.337], [9.544, 8.254, 8.434], [1.056, 6.641, 6.103], [8.476, 5.551, 12.558], [9.46, 7.025, 10.621], [0.484, 1.36, 11.141], [3.296, 7.754, 8.082], [2.926, 1.389, 6.957], [8.011, 1.134, 7.218], [0.282, 0.177, 13.292], [3.782, 4.319, 12.36], [10.473, 7.84, 5.921], [5.292, 7.533, 6.185], [9.605, 1.288, 7.19], [10.063, 10.273, 6.808], [5.38, 0.352, 9.874], [0.107, 3.94, 6.47], [7.954, 8.522, 6.331], [10.096, 2.412, 6.081], [5.848, 2.823, 14.356], [0.218, 2.199, 20.788], [4.962, 5.818, 16.079], [1.9, 3.966, 22.705], [8.62, 0.465, 24.087], [6.862, 2.078, 19.014], [4.619, 7.471, 22.512], [3.373, 0.467, 24.097], [6.034, 2.216, 22.986], [7.9, 5.886, 17.414], [9.654, 7.191, 16.83], [1.794, 5.625, 18.85], [9.871, 3.969, 22.501], [0.513, 9.195, 20.903], [9.87, 0.468, 22.505], [4.669, 2.22, 24.463], [3.147, 1.997, 20.247], [4.619, 0.471, 22.509], [0.787, 5.717, 22.987], [5.676, 3.93, 18.714], [6.214, 1.243, 14.225], [0.152, 8.694, 16.209], [9.868, 7.468, 22.502], [1.9, 7.469, 22.707], [2.648, 1.549, 16.774], [9.918, 2.22, 24.461], [7.478, 9.218, 24.511], [7.477, 5.713, 24.516], [6.904, 9.517, 18.708], [6.034, 9.217, 22.989], [3.095, 3.924, 18.575], [5.706, 2.322, 20.822], [2.227, 2.217, 24.522], [9.903, 7.523, 20.403], [9.789, 0.281, 20.336], [3.403, 9.068, 20.05], [2.228, 9.218, 24.521], [5.862, 9.274, 20.788], [3.372, 7.467, 24.098], [7.149, 0.467, 22.695], [4.619, 3.974, 22.511], [1.899, 0.467, 22.708], [9.948, 1.6, 15.481], [0.786, 2.217, 22.99], [5.771, 5.576, 20.857], [7.102, 5.444, 19.192], [3.355, 5.921, 20.129], [9.918, 9.213, 24.461], [8.623, 7.464, 24.088], [9.867, 4.066, 20.385], [7.476, 2.215, 24.51], [4.266, 0.315, 20.452], [4.632, 7.523, 20.384], [0.786, 9.216, 22.99], [3.892, 4.325, 16.675], [7.15, 3.967, 22.696], [0.046, 0.613, 18.533], [8.185, 8.596, 17.375], [2.516, 4.112, 15.285], [7.146, 7.465, 22.703], [3.372, 3.967, 24.098], [9.918, 5.714, 24.458], [8.622, 3.964, 24.086], [0.18, 6.98, 18.593], [0.536, 4.013, 18.758], [4.669, 5.718, 24.473], [7.501, 0.757, 17.566], [2.226, 5.718, 24.518], [4.351, 3.876, 20.299], [7.896, 0.848, 20.115], [0.65, 5.705, 20.846], [4.671, 9.22, 24.467], [6.032, 5.715, 22.994], [5.136, 2.901, 15.848], [10.395, 5.821, 15.551], [8.196, 3.59, 19.361], [9.452, 10.405, 16.676], [4.776, 0.472, 16.043], [8.666, 1.354, 13.671], [1.671, 2.109, 18.617], [7.311, 3.504, 14.37], [2.513, 6.068, 17.106], [1.631, 1.939, 14.637], [9.707, 7.807, 13.163], [5.607, 9.137, 17.05], [10.293, 3.422, 13.309], [3.511, 0.376, 13.786], [8.772, 4.949, 14.476], [8.63, 8.952, 19.888], [6.392, 7.243, 16.55], [2.085, 6.308, 14.726], [5.312, 0.621, 18.792], [8.618, 5.891, 20.402]]}, "structure_after_r2SCAN": {"cell_angstrom": [10.5, 10.5, 30.0], "elements": "Si Si O O Si O Si O Si Si O O O O O O Si O O Si O O Si O O O O O Si O O O O Si O O Si Si O O Si O Si Si O O Si Si O O O O O O Si O O O O O O O Si O O Si O Si Si O O Si O O O Hf Hf O Hf Hf O Hf Hf O O O O O O Hf O O O O O O O O O Hf Hf O O O Hf Hf O O O Hf O O O O Hf O Hf O O Hf Hf O Hf Hf Hf Hf O O O O O Hf O Hf O O O O O Hf O O O Hf O O O Tm La La Tm O O La O O O O Tm O Tm La O O", "tags": "10101111000111100010000110110000000110011110001110101001110001100001000111221222111212212211122122212112111212222121112212112121112222112121112211111111111111111111", "positions_angstrom": [[0.71, 3.915, 12.087], [3.743, 7.962, 6.518], [8.43, 9.458, 14.556], [6.683, 7.696, 8.413], [9.681, 6.31, 12.027], [10.122, 9.415, 10.832], [6.056, 8.424, 11.49], [2.695, 5.609, 9.544], [7.82, 4.75, 7.571], [2.595, 2.684, 7.847], [5.491, 1.182, 6.684], [2.26, 9.805, 11.515], [6.033, 6.806, 18.627], [4.623, 8.793, 12.179], [6.362, 9.646, 10.43], [7.615, 5.301, 9.089], [2.109, 6.927, 8.827], [10.08, 1.79, 8.684], [6.087, 6.964, 10.769], [6.416, 6.373, 9.297], [4.412, 10.348, 8.646], [3.906, 3.559, 8.166], [4.159, 0.345, 7.11], [7.189, 8.348, 12.633], [3.554, 5.534, 12.994], [9.396, 4.462, 7.407], [4.783, 3.126, 13.122], [4.462, 0.713, 11.153], [6.806, 7.455, 6.801], [1.114, 6.364, 7.695], [6.284, 1.548, 9.181], [2.072, 2.208, 9.283], [2.573, 7.153, 5.666], [4.028, 4.717, 9.287], [5.128, 5.672, 8.634], [0.22, 3.661, 10.548], [10.229, 8.129, 9.871], [6.64, 1.864, 7.615], [7.368, 5.939, 6.545], [2.254, 3.386, 12.284], [0.722, 10.258, 11.703], [1.324, 7.884, 9.814], [8.328, 8.074, 13.764], [9.496, 8.738, 6.873], [3.752, 9.564, 6.218], [1.523, 3.654, 7.174], [3.707, 10.168, 12.192], [0.574, 2.235, 9.859], [4.364, 4.131, 10.762], [0.493, 5.216, 5.478], [7.985, 6.816, 14.773], [6.892, 3.44, 7.338], [0.637, 5.55, 12.318], [9.544, 8.254, 8.434], [1.056, 6.641, 6.103], [8.525, 5.31, 12.412], [9.541, 6.838, 10.522], [0.476, 1.246, 11.101], [3.296, 7.754, 8.082], [2.926, 1.389, 6.957], [8.011, 1.134, 7.218], [0.307, -0.04, 13.22], [3.781, 4.123, 12.304], [10.473, 7.84, 5.921], [5.292, 7.533, 6.185], [9.605, 1.288, 7.19], [10.063, 10.273, 6.808], [5.387, 0.339, 9.861], [0.107, 3.94, 6.47], [7.954, 8.522, 6.331], [10.096, 2.412, 6.081], [5.82, 2.462, 14.176], [0.166, 1.673, 20.526], [4.947, 5.388, 15.848], [1.842, 3.42, 22.434], [8.562, -0.081, 23.816], [6.805, 1.584, 18.728], [4.561, 6.925, 22.24], [3.315, -0.079, 23.825], [5.976, 1.67, 22.715], [7.894, 5.419, 17.134], [9.649, 6.795, 16.63], [1.751, 5.127, 18.672], [9.813, 3.423, 22.229], [0.462, 8.66, 20.641], [9.812, -0.078, 22.233], [4.611, 1.674, 24.192], [3.112, 1.462, 20.019], [4.561, -0.075, 22.237], [0.729, 5.171, 22.715], [5.601, 3.437, 18.426], [6.166, 0.891, 13.963], [0.188, 8.266, 16.009], [9.81, 6.922, 22.23], [1.842, 6.923, 22.435], [2.63, 1.103, 16.599], [9.86, 1.674, 24.19], [7.42, 8.672, 24.239], [7.419, 5.167, 24.244], [6.877, 9.051, 18.456], [5.976, 8.671, 22.717], [3.019, 3.434, 18.393], [5.678, 1.799, 20.551], [2.169, 1.671, 24.251], [9.836, 7.003, 20.15], [9.726, -0.257, 20.089], [3.373, 8.538, 19.762], [2.17, 8.672, 24.25], [5.809, 8.745, 20.531], [3.314, 6.921, 23.827], [7.091, -0.079, 22.424], [4.561, 3.428, 22.24], [1.841, -0.079, 22.437], [9.863, 1.31, 15.363], [0.728, 1.671, 22.719], [5.745, 5.042, 20.583], [7.062, 4.931, 18.886], [3.306, 5.403, 19.963], [9.86, 8.667, 24.19], [8.565, 6.918, 23.816], [9.795, 3.54, 20.109], [7.418, 1.669, 24.238], [4.224, -0.221, 20.182], [4.596, 6.996, 20.104], [0.728, 8.67, 22.718], [3.911, 3.917, 16.526], [7.092, 3.421, 22.425], [0.015, 0.099, 18.32], [8.176, 8.174, 17.168], [2.528, 3.777, 15.168], [7.088, 6.919, 22.432], [3.314, 3.421, 23.826], [9.86, 5.168, 24.187], [8.564, 3.418, 23.814], [0.169, 6.507, 18.374], [0.463, 3.524, 18.5], [4.611, 5.172, 24.201], [7.437, 0.302, 17.278], [2.168, 5.172, 24.246], [4.311, 3.36, 20.056], [7.832, 0.301, 19.797], [0.588, 5.164, 20.596], [4.613, 8.674, 24.196], [5.974, 5.169, 22.723], [5.138, 2.488, 15.681], [10.42, 5.43, 15.402], [8.134, 3.077, 19.08], [9.444, 10.01, 16.455], [4.737, 0.062, 15.845], [8.624, 1.066, 13.502], [1.616, 1.624, 18.416], [7.288, 3.14, 14.176], [2.591, 5.686, 17.024], [1.569, 1.678, 14.536], [9.712, 7.609, 13.024], [5.575, 8.682, 16.796], [10.294, 3.214, 13.238], [3.426, 0.181, 13.697], [8.768, 4.599, 14.323], [8.562, 8.425, 19.682], [6.377, 6.806, 16.294], [2.104, 6.054, 14.69], [5.261, 0.122, 18.53], [8.567, 5.364, 20.111]]}, "notes_on_the_results": {"known_limit": "Where our DFT code holds a lanthanide's 4f shell in the core, it uses pslibrary's PAW files with an added f projector. That projector was set by agreement with VASP, so a repeat in VASP isn't wholly independent. "}, "run_times": ["melt and quench of 2 cells with the learned potential PET-MAD, 64 runs (164 atoms): 2,121 to 5,505 s each on 4 vCPUs (AMD EPYC, Intel Xeon).", "r²SCAN relaxation in our DFT code, 128 runs (164 atoms): 119 to 1,366 s each on 16 vCPUs (AMD EPYC, Intel Xeon).", "HSE06 single point in our DFT code, 4 runs (164 atoms): 464 to 1,400 s each on 16 vCPUs (AMD EPYC, Intel Xeon)."]}